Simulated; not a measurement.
{"formula": "SrPd4CuSn2", "space_group": "R-3m", "property": "Mössbauer parameters", "of": {"nucleus": "119Sn"}, "method": {"name": "r²SCAN", "program": "dft", "known_error": "In our tests its isomer shifts missed 27 measured ones by 0.12 mm/s on average, and its splittings were typically a quarter off, and too large for tin(II)."}, "notes": ["The parameters are for atoms at rest. Velocities are for the γ ray of 23.87 keV. The splitting has the sign of eQVzz, for the excited level's tabulated quadrupole moment Q of −132 mb (Stone, IAEA, INDC(NDS)-0833, 2021).", "The isomer shift is against CaSnO₃ or SnO₂, from the density at the nucleus by a straight line that is fitted to the measured shifts of 27 sites. How well it ranks similar crystals hasn't been tested.", "Spin–orbit coupling is left out, which can move the gradients at and beside Sn. In our tests it moved some heavy elements' by next to nothing, and Bi's in Bi₂Se₃ by over half."], "structure": {"cell": {"a": 4.469, "c": 27.113}, "sites": [["Sr", "3a", 0, 0, 0], ["Pd", "6c", 0, 0, 0.1348], ["Pd", "6c", 0, 0, 0.4076], ["Cu", "3b", 0, 0, 0.5], ["Sn", "6c", 0, 0, 0.236]], "relaxed_in": "r²SCAN", "starting_structure": "a calculated one from the Alexandria database"}, "values": {"sites": {"Sn": {"isomer_shift_mm_per_s": 1.62, "quadrupole_splitting_mm_per_s": -0.73, "Vzz_1e21_V_per_m2": 8.82, "asymmetry": 0, "Vzz_axis": "along c (towards a neighbouring Pd)"}}}, "ground_state": {"method": "r²SCAN", "program": "dft", "energy_above_hull_meV_per_atom": 65, "magnetic_order": "none"}, "notes_on_the_results": {"notes": ["By Löwdin's projections, Sn's valence shell holds 1.35 s and 2.85 p electrons, of which the p orbital along the axis of Vzz holds 0.92 electrons, and the two across it 0.97 each on average. These counts move charge from anions to cations, so they compare only between sites with like neighbours, and to about 0.03 electron. In our tests an imbalance of under 0.2 electron followed the gradient poorly. In a few test crystals an s electron was worth about +3.6 mm/s of shift, and a p electron −0.4."]}, "run_times": {"this_property": ["r²SCAN single point with electric field gradients, 2 runs (8 atoms): 14 s (1,372 k-points) and 23 s (2,700 k-points) on 16 vCPUs (AMD EPYC).", "r²SCAN single point (8 atoms, 722 k-points): 39 s on 4 vCPUs (AMD EPYC).", "Together these used 12 vCPU-minutes."]}}